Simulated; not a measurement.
{"material": "amorphous As₂₆In₁₇Se₅₇", "nominal_atomic_percent": {"As": 26.0, "In": 17.0, "Se": 57.0}, "how_its_cells_were_made": "A learned potential (a NEP) cooled 6 melts of about 100 atoms (starting temperature 1200 K) at 0.7 K/ps, under 0.3 GPa, and another, PET-MAD, annealed them. VASP, in r²SCAN+rVV10 without spin, then relaxed each glass's atoms and volume at 0 K. The melts were cooled under a load, which was chosen to bring six trial glasses near their measured densities. So fast a quench leaves more disorder than a real glass has, and the composition may really crystallise or unmix.", "cell": "Number 4 of 6. One cell's values scatter about the glass's.", "atoms_in_the_cell": {"As": 27, "In": 17, "Se": 58}, "structure": {"method": "A learned potential's quench, last relaxed in r²SCAN+rVV10 by our DFT code.", "cubic_cell_side_angstrom": 14.216, "positions_angstrom": {"As": [[8.78, 7.35, 12.62], [9.57, 3.68, 5.96], [0.74, 5.07, 3.23], [13.38, 6.33, 9.71], [1.44, 11.21, 13.57], [9.99, 5.39, 9.33], [13.32, 2.34, 11.36], [3.22, 7.38, 10.46], [12.73, 14.06, 13.75], [6.26, 7.61, 12.55], [4.76, 10.11, 9.75], [2.32, 4.73, 6.71], [1.05, 3.19, 1.61], [13.68, 7.31, 5.41], [12.16, 8.72, 11.71], [0.69, 13.89, 9.73], [11.47, 7.06, 8.26], [10.47, 0.21, 7.01], [5.12, 11.64, 13.42], [11.15, 3.04, 0.4], [5.79, 5.75, 5.43], [11.86, 6.21, 11.71], [2.57, 1.87, 3.1], [6.43, 6.65, 3.13], [10.23, 10.29, 9.19], [7.93, 8.65, 3.43], [8.05, 14.16, 6.14]], "In": [[7.42, 9.4, 6.98], [11.99, 10.73, 1.46], [12.75, 6.85, 1.37], [7.96, 2.37, 3.08], [4.88, 4.21, 11.31], [1.8, 6.15, 13.6], [11.08, 9.88, 5.27], [8.81, 11.54, 12.8], [2.51, 12.3, 3.13], [6.57, 0.9, 11.8], [2.9, 12.03, 7.25], [1.42, 1.01, 6.42], [7.31, 2.95, 8.75], [7.38, 4.13, 0.13], [4.18, 1.3, 9.11], [4.43, 9.21, 4.61], [10.89, 13.95, 3.17]], "Se": [[4.09, 1.66, 11.83], [9.11, 7.95, 5.43], [2.85, 3.94, 0.29], [0.46, 1.11, 12.97], [6.71, 10.53, 4.42], [8.26, 5.28, 7.63], [5.72, 6.75, 10.36], [2.29, 10.32, 1.36], [0.95, 0.15, 3.85], [11.44, 3.54, 8.71], [2.34, 5.21, 11.0], [1.14, 7.08, 1.88], [9.83, 1.79, 8.93], [13.37, 5.35, 13.37], [5.14, 7.72, 6.69], [11.39, 8.6, 2.8], [7.56, 3.36, 11.62], [6.92, 13.39, 13.78], [0.58, 3.39, 5.74], [11.12, 2.11, 12.4], [12.65, 0.42, 10.01], [3.14, 12.81, 12.81], [14.14, 8.54, 10.32], [12.56, 4.8, 3.04], [12.29, 11.93, 3.97], [9.54, 11.31, 7.04], [1.29, 6.91, 6.98], [5.82, 3.11, 1.97], [0.26, 13.04, 7.45], [9.95, 12.25, 10.61], [11.99, 5.77, 6.3], [3.36, 0.57, 1.24], [13.19, 9.28, 6.66], [7.41, 2.27, 5.97], [11.4, 1.54, 5.29], [3.93, 0.18, 6.65], [2.6, 11.11, 9.64], [5.34, 5.73, 13.7], [3.65, 4.96, 4.67], [5.63, 11.22, 7.82], [10.28, 12.49, 0.69], [4.76, 13.41, 2.58], [8.78, 9.29, 14.05], [12.5, 1.23, 1.58], [13.16, 9.04, 13.85], [9.22, 4.56, 3.82], [6.08, 11.56, 11.21], [9.27, 5.93, 0.29], [2.27, 10.57, 5.14], [8.31, 13.96, 3.71], [4.54, 7.87, 2.44], [6.77, 0.32, 9.26], [1.53, 1.85, 9.15], [8.34, 8.83, 9.46], [14.18, 12.55, 0.84], [9.04, 1.92, 0.61], [3.02, 8.35, 12.63], [4.86, 3.79, 8.57]]}}, "density": {"method": "The volume that VASP's r²SCAN+rVV10 gave after the learned potential's quench.", "known_error": "It was about 4% under the measured density in 32 chalcogenide glasses and films.", "g_per_cm3": 4.94}, "thermal_conductivity": {"method": "Calculated by the harmonic theory of Allen and Feldman, in r²SCAN+rVV10 without spin, by our plane-wave PAW DFT code. That relaxed the cell's atoms again at its volume, to 0.003 eV/Å, and found its force constants by perturbation theory, at 300 eV and Γ. They were interpolated to 4×4×4 wavevectors, with the long-ranged forces of the Born charges. A mode's diffusivity sums its couplings to the others by the heat flux, and we gave that sum's delta function a Gaussian's standard deviation of 0.4 meV, which is four spacings of the lower half of the modes. The modes have Bose–Einstein statistics, and the structure is frozen at every temperature. Anharmonicity, the long free paths of sound waves, any electrons' heat and a film's interfaces are left out.", "known_error": "It usually reads low, and it failed its check on changes. For about 35 chalcogenide glasses and films at room temperature, it gave a median of about 0.75 of the measured value, and 0.6 to 1.15 for eight in ten. Most bulk selenides read about 0.7, as did Ge₂Sb₂Te₅, the best-measured film, while one laboratory's films and two Te-rich glasses mostly read high. It followed the changes among bulk Ge–Ga–Se glasses, but among like tellurides it did worse than assuming none. Other temperatures are unchecked, and many such glasses soften or crystallise below 600 K.", "at_300_k_w_per_m_k": 0.167, "along_x_y_and_z_at_300_k_w_per_m_k": [0.166, 0.159, 0.178], "by_temperature_w_per_m_k": {"100 K": 0.149, "150 K": 0.16, "200 K": 0.164, "250 K": 0.166, "300 K": 0.167, "400 K": 0.169, "500 K": 0.169, "600 K": 0.17}}, "dielectric_response": {"method": "Perturbation theory in r²SCAN+rVV10 by our DFT code, on one shifted k-point, with the ions' part from the harmonic modes at Γ. One soft mode can dominate that part in a cell.", "known_error": "These weren't checked against measurements, and defect levels in a quenched cell's gap can inflate them. In 99 chalcogenide cells the electronic constant was a median 6% above that of a method in VASP, and the static one 9%.", "electronic_dielectric_constant": 8.66, "static_dielectric_constant": 23.0, "mean_born_charges_e": {"As": 1.49, "In": 3.18, "Se": -1.63}}, "run_times": ["r²SCAN+rVV10 relaxation, perturbation theory with a field and Allen–Feldman sums in our DFT code (102 atoms): 1,130 s on 16 vCPUs (AMD EPYC)."]}